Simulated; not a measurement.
{"material": "monolayer Bi₂Se₃ on MoSi₂(110)", "family": "contacts to monolayer semiconductors", "design": {"channel": "Bi2Se3", "contact": "MoSi2", "face": null}, "system": "monolayer Bi₂Se₃ on MoSi₂(110)", "channel": "Bi₂Se₃", "contact": "MoSi₂", "contact_structure": "C11b", "contact_face": "(110)", "method": "One unstrained sheet on a slab of the contact, relaxed in r²SCAN+rVV10 by our DFT code, with 0.1 eV of Gaussian smearing, from a structure that the learned potential PET-MAD had chosen and relaxed. The Fermi level and the electrostatic potential are from r²SCAN+rVV10 single points in our DFT code. The work of separation is from r²SCAN+rVV10 single points on the whole and its two parts, in our DFT code. The free sheet's HSE06 band edges, from our DFT code, with spin–orbit shifts from HSE06 runs with and without the coupling in our DFT code, are placed by the electrostatic potential at the sheet's innermost atoms. The values are the cells' weighted mean. The check against measurements used spin–orbit shifts from r²SCAN+rVV10 in VASP, and wasn't repeated with the shifts that are used here.", "check_against_measurements": {"summary": "Against published spectra of 18 monolayers on clean conductors (such as those of Bruix et al.), hole barriers were 0.20 eV off (root mean square, and 0.64 at worst), and the change from one channel to another 0.13 eV off, while three monolayer transistors' electron barriers (Xing et al. and Liu et al.) were 0.16 to 0.63 eV under the calculated ones. The change from one contact to another is much less sure: in those spectra it was 0.23 eV off, no better than predicting no change (0.20), and in devices, mostly of thicker flakes that were calculated as one sheet, it was 0.34 eV off against 0.42, a gain that rests on one laboratory's series, with only 5 of 14 large calculated changes measured at half their size or more. One more measured contact gave no result, as its relaxation didn't settle. A later comparison, with one spectrum each of MoSSe, WSSe, PtTe₂, phosphorene, arsenene and PbI₂ (such as that of Sakano et al.), was worse: their hole barriers were 0.38 eV off (0.73 for phosphorene), and a change of channel 0.41 eV, against 0.73 for predicting none. Beyond those, only the dichalcogenides of Mo and W, PtSe₂, InSe and GaSe were compared. The other properties, the metallic compounds and most of the other contacts weren't.", "properties": {"electron barrier": {"bar": "missed, with an error of 0.23 eV in a change of contact in spectra, against 0.20 for predicting no change, though it met the bar in devices and, over all the spectra, for a change of channel", "least_change_taken_as_resolved": "0.45 eV"}, "hole barrier": {"bar": "missed, with an error of 0.23 eV in a change of contact in spectra, against 0.20 for predicting no change, though it met the bar in devices and, over all the spectra, for a change of channel", "least_change_taken_as_resolved": "0.45 eV"}}, "failed": {"a barrier's change between two contacts, against spectra": "an error in a change of 0.23 eV, against a bar of 0.40 and 0.20 for predicting no change, though it beat that against devices"}}, "limits": "This is an ideal, clean and static contact to an undoped sheet, unlike a metal that is evaporated straight onto one. The free sheet's edges are moved rigidly, which leaves out the contact's screening of the gap and the mixing of their states. Barriers read from transistors can be far lower. Only pure Fe, Co and Ni have spin, and no charge density wave is looked for, though a contact's free top layer can relax into one. The sheet can shift one thin slab's work function by up to about 0.3 eV.", "caution": "Some of these results are doubtful; see the notes after them.", "definitions": "The electron barrier is the sheet's conduction edge less the Fermi level, and the hole barrier the Fermi level less its valence edge. The spacing is between the two facing planes of atoms. The work of separation parts the two without letting either relax.", "free_sheet": {"structure": "quintuple layer", "lattice_A": [4.129, 4.129], "ionisation_energy_eV": 6.283, "electron_affinity_eV": 5.511}, "values": {"electron_barrier_eV": -0.879, "hole_barrier_eV": 1.651, "work_function_of_slab_underside_eV": 4.2, "vacuum_level_change_on_adding_sheet_eV": 0.502, "rigid_work_of_separation_J_per_m2": 0.978, "spacing_between_outer_planes_A": 2.568}, "cells": [{"contact_thickness": "4 planes", "contact_strains": [0.0384, 0.0358], "area_A2": 132.91, "weight": 0.5, "values": {"electron_barrier_eV": -0.874, "hole_barrier_eV": 1.646, "work_function_of_slab_underside_eV": 4.216, "vacuum_level_change_on_adding_sheet_eV": 0.492, "rigid_work_of_separation_J_per_m2": 0.962, "spacing_between_outer_planes_A": 2.569}, "largest_force_eV_per_A": 0.023, "structure_from_learned_potential": {"cell_A": [[12.388, 0.0, 0.0], [-6.194, 10.729, 0.0], [0.0, 0.0, 30.354]], "symbols": ["Bi", "Bi", "Se", "Se", "Se", "Bi", "Bi", "Se", "Se", "Se", "Bi", "Bi", "Se", "Se", "Se", "Bi", "Bi", "Se", "Se", "Se", "Bi", "Bi", "Se", "Se", "Se", "Bi", "Bi", "Se", "Se", "Se", "Bi", "Bi", "Se", "Se", "Se", "Bi", "Bi", "Se", "Se", "Se", "Bi", "Bi", "Se", "Se", "Se", "Mo", "Mo", "Mo", "Mo", "Mo", "Mo", "Mo", "Si", "Si", "Si", "Si", "Si", "Si", "Si", "Si", "Si", "Si", "Si", "Si", "Si", "Si", "Mo", "Mo", "Mo", "Mo", "Mo", "Mo", "Mo", "Si", "Si", "Si", "Si", "Si", "Si", "Si", "Si", "Si", "Si", "Si", "Si", "Si", "Si", "Mo", "Mo", "Mo", "Mo", "Mo", "Mo", "Mo", "Si", "Si", "Si", "Si", "Si", "Si", "Si", "Si", "Si", "Si", "Si", "Si", "Si", "Si", "Mo", "Mo", "Mo", "Mo", "Mo", "Mo", "Mo", "Si", "Si", "Si", "Si", "Si", "Si", "Si", "Si", "Si", "Si", "Si", "Si", "Si", "Si"], "positions_A": [[4.696, 10.27, 21.779], [6.874, 11.504, 17.918], [4.758, 12.799, 19.675], [5.149, 10.326, 16.094], [6.727, 11.394, 23.354], [2.657, 13.785, 21.672], [4.67, 15.174, 17.762], [2.467, 16.076, 19.688], [2.671, 13.79, 16.188], [4.775, 14.86, 23.306], [0.588, 17.387, 21.742], [2.545, 18.558, 17.925], [0.54, 20.037, 19.794], [0.173, 17.103, 16.064], [2.693, 18.504, 23.349], [8.846, 10.207, 21.818], [10.974, 11.274, 17.932], [9.122, 12.496, 19.795], [8.862, 10.193, 16.453], [10.936, 11.455, 23.345], [6.806, 13.772, 21.757], [8.831, 14.967, 17.869], [6.871, 16.089, 19.768], [6.779, 14.32, 16.083], [8.941, 14.951, 23.279], [4.68, 17.305, 21.782], [6.79, 18.596, 17.884], [4.492, 19.549, 19.808], [4.443, 17.68, 16.126], [6.723, 18.499, 23.274], [12.959, 10.192, 21.748], [15.251, 11.355, 17.738], [13.16, 12.474, 19.663], [13.425, 9.967, 16.093], [14.913, 11.404, 23.298], [10.973, 13.776, 21.776], [12.848, 14.823, 17.728], [10.947, 16.277, 19.765], [10.824, 13.34, 16.122], [13.05, 15.084, 23.292], [8.853, 17.361, 21.699], [10.961, 18.545, 17.869], [8.764, 19.719, 19.774], [8.857, 17.379, 16.466], [10.898, 18.641, 23.274], [-0.046, -0.014, 13.615], [4.433, 1.585, 13.619], [0.872, 4.546, 13.618], [-2.609, 7.618, 13.618], [8.848, 3.061, 13.633], [5.351, 6.13, 13.613], [1.726, 9.24, 13.62], [7.159, 8.196, 13.608], [-0.935, 9.701, 13.61], [1.77, 1.973, 13.644], [-1.729, 5.058, 13.606], [9.68, 0.488, 13.586], [6.232, 3.59, 13.581], [2.67, 6.589, 13.733], [8.028, 5.644, 13.601], [0.062, 7.161, 13.609], [-3.553, 10.266, 13.716], [-0.918, 2.537, 13.592], [4.348, 8.66, 13.609], [7.031, 1.077, 13.622], [3.537, 4.154, 13.637], [3.982, 9.962, 11.42], [2.212, 0.766, 11.42], [-1.327, 3.832, 11.42], [7.522, 6.897, 11.42], [6.637, 2.299, 11.42], [3.097, 5.364, 11.42], [-0.442, 8.43, 11.42], [4.872, 7.393, 11.448], [-3.092, 8.926, 11.448], [-0.437, 1.263, 11.448], [8.412, 4.328, 11.448], [1.332, 10.459, 11.448], [3.987, 2.795, 11.448], [0.448, 5.861, 11.448], [5.747, 4.868, 11.448], [-2.217, 6.401, 11.448], [6.632, 9.466, 11.448], [9.286, 1.803, 11.448], [2.207, 7.933, 11.448], [4.862, 0.27, 11.448], [1.322, 3.335, 11.448], [1.77, 9.196, 9.232], [0.0, 0.0, 9.232], [8.849, 3.065, 9.232], [5.309, 6.131, 9.232], [4.424, 1.533, 9.232], [0.885, 4.598, 9.232], [-2.655, 7.663, 9.232], [2.66, 6.627, 9.186], [7.084, 8.16, 9.186], [9.739, 0.496, 9.186], [6.199, 3.562, 9.186], [-0.88, 9.692, 9.186], [1.775, 2.029, 9.186], [-1.765, 5.094, 9.186], [3.534, 4.102, 9.186], [7.959, 5.634, 9.186], [4.419, 8.7, 9.186], [7.074, 1.036, 9.186], [-0.005, 7.167, 9.186], [-3.545, 10.232, 9.186], [-0.89, 2.569, 9.186], [-0.442, 8.43, 7.077], [3.982, 9.962, 7.077], [6.637, 2.299, 7.077], [3.097, 5.364, 7.077], [2.212, 0.766, 7.077], [-1.327, 3.832, 7.077], [7.522, 6.897, 7.077], [0.448, 5.861, 7.0], [4.872, 7.393, 7.0], [1.332, 10.459, 7.0], [3.987, 2.795, 7.0], [-3.092, 8.926, 7.0], [-0.437, 1.263, 7.0], [8.412, 4.328, 7.0], [1.322, 3.335, 7.0], [5.747, 4.868, 7.0], [2.207, 7.933, 7.0], [4.862, 0.27, 7.0], [-2.217, 6.401, 7.0], [6.632, 9.466, 7.0], [9.286, 1.803, 7.0]]}, "structure_after_dft": {"cell_A": [[12.388, 0.0, 0.0], [-6.194, 10.729, 0.0], [0.0, 0.0, 30.354]], "symbols": ["Bi", "Bi", "Se", "Se", "Se", "Bi", "Bi", "Se", "Se", "Se", "Bi", "Bi", "Se", "Se", "Se", "Bi", "Bi", "Se", "Se", "Se", "Bi", "Bi", "Se", "Se", "Se", "Bi", "Bi", "Se", "Se", "Se", "Bi", "Bi", "Se", "Se", "Se", "Bi", "Bi", "Se", "Se", "Se", "Bi", "Bi", "Se", "Se", "Se", "Mo", "Mo", "Mo", "Mo", "Mo", "Mo", "Mo", "Si", "Si", "Si", "Si", "Si", "Si", "Si", "Si", "Si", "Si", "Si", "Si", "Si", "Si", "Mo", "Mo", "Mo", "Mo", "Mo", "Mo", "Mo", "Si", "Si", "Si", "Si", "Si", "Si", "Si", "Si", "Si", "Si", "Si", "Si", "Si", "Si", "Mo", "Mo", "Mo", "Mo", "Mo", "Mo", "Mo", "Si", "Si", "Si", "Si", "Si", "Si", "Si", "Si", "Si", "Si", "Si", "Si", "Si", "Si", "Mo", "Mo", "Mo", "Mo", "Mo", "Mo", "Mo", "Si", "Si", "Si", "Si", "Si", "Si", "Si", "Si", "Si", "Si", "Si", "Si", "Si", "Si"], "positions_A": [[4.704, 10.261, 21.755], [6.853, 11.546, 17.827], [4.798, 12.778, 19.716], [5.078, 10.285, 16.093], [6.75, 11.4, 23.324], [2.663, 13.782, 21.693], [4.626, 15.183, 17.79], [2.455, 16.098, 19.724], [2.637, 13.801, 16.239], [4.755, 14.876, 23.28], [0.58, 17.396, 21.734], [2.495, 18.521, 17.893], [0.539, 19.993, 19.766], [0.226, 17.124, 16.102], [2.679, 18.535, 23.32], [8.847, 10.21, 21.783], [11.004, 11.24, 17.894], [9.062, 12.523, 19.78], [8.856, 10.166, 16.421], [10.92, 11.455, 23.314], [6.82, 13.765, 21.73], [8.812, 14.93, 17.883], [6.827, 16.125, 19.786], [6.728, 14.293, 16.123], [8.959, 14.966, 23.272], [4.688, 17.313, 21.764], [6.777, 18.571, 17.905], [4.536, 19.578, 19.787], [4.486, 17.672, 16.152], [6.723, 18.479, 23.275], [12.966, 10.189, 21.74], [15.246, 11.368, 17.771], [13.13, 12.433, 19.676], [13.382, 10.004, 16.143], [14.946, 11.401, 23.291], [10.956, 13.783, 21.753], [12.805, 14.811, 17.744], [10.936, 16.268, 19.767], [10.743, 13.399, 16.172], [13.042, 15.055, 23.273], [8.854, 17.369, 21.714], [10.94, 18.555, 17.886], [8.78, 19.744, 19.797], [8.846, 17.368, 16.426], [10.887, 18.636, 23.277], [-0.058, -0.018, 13.612], [4.434, 1.61, 13.622], [0.859, 4.531, 13.618], [-2.602, 7.611, 13.625], [8.84, 3.059, 13.627], [5.365, 6.138, 13.621], [1.719, 9.253, 13.625], [7.179, 8.198, 13.623], [-0.944, 9.696, 13.625], [1.746, 1.964, 13.652], [-1.739, 5.042, 13.621], [9.667, 0.489, 13.6], [6.233, 3.576, 13.599], [2.677, 6.544, 13.802], [8.021, 5.659, 13.618], [0.07, 7.16, 13.612], [-3.569, 10.311, 13.783], [-0.921, 2.542, 13.614], [4.314, 8.654, 13.62], [7.017, 1.082, 13.638], [3.555, 4.169, 13.649], [3.982, 9.962, 11.424], [2.212, 0.766, 11.424], [-1.327, 3.832, 11.424], [7.522, 6.897, 11.424], [6.637, 2.299, 11.424], [3.097, 5.364, 11.424], [-0.442, 8.43, 11.424], [4.872, 7.393, 11.46], [-3.092, 8.926, 11.46], [-0.437, 1.263, 11.46], [8.412, 4.328, 11.46], [1.332, 10.459, 11.46], [3.987, 2.795, 11.46], [0.448, 5.861, 11.46], [5.747, 4.868, 11.46], [-2.217, 6.401, 11.46], [6.632, 9.466, 11.46], [9.286, 1.803, 11.46], [2.207, 7.933, 11.46], [4.862, 0.27, 11.46], [1.322, 3.335, 11.46], [1.77, 9.196, 9.223], [0.0, 0.0, 9.223], [8.849, 3.065, 9.223], [5.309, 6.131, 9.223], [4.424, 1.533, 9.223], [0.885, 4.598, 9.223], [-2.655, 7.663, 9.223], [2.66, 6.627, 9.188], [7.084, 8.16, 9.188], [9.739, 0.496, 9.188], [6.199, 3.562, 9.188], [-0.88, 9.692, 9.188], [1.775, 2.029, 9.188], [-1.765, 5.094, 9.188], [3.534, 4.102, 9.188], [7.959, 5.634, 9.188], [4.419, 8.7, 9.188], [7.074, 1.036, 9.188], [-0.005, 7.167, 9.188], [-3.545, 10.232, 9.188], [-0.89, 2.569, 9.188], [-0.442, 8.43, 7.072], [3.982, 9.962, 7.072], [6.637, 2.299, 7.072], [3.097, 5.364, 7.072], [2.212, 0.766, 7.072], [-1.327, 3.832, 7.072], [7.522, 6.897, 7.072], [0.448, 5.861, 7.001], [4.872, 7.393, 7.001], [1.332, 10.459, 7.001], [3.987, 2.795, 7.001], [-3.092, 8.926, 7.001], [-0.437, 1.263, 7.001], [8.412, 4.328, 7.001], [1.322, 3.335, 7.001], [5.747, 4.868, 7.001], [2.207, 7.933, 7.001], [4.862, 0.27, 7.001], [-2.217, 6.401, 7.001], [6.632, 9.466, 7.001], [9.286, 1.803, 7.001]]}}, {"contact_thickness": "5 planes", "contact_strains": [0.0384, 0.0358], "area_A2": 132.91, "weight": 0.5, "values": {"electron_barrier_eV": -0.885, "hole_barrier_eV": 1.656, "work_function_of_slab_underside_eV": 4.185, "vacuum_level_change_on_adding_sheet_eV": 0.512, "rigid_work_of_separation_J_per_m2": 0.994, "spacing_between_outer_planes_A": 2.566}, "largest_force_eV_per_A": 0.035, "structure_from_learned_potential": {"cell_A": [[12.388, 0.0, 0.0], [-6.194, 10.729, 0.0], [0.0, 0.0, 32.597]], "symbols": ["Bi", "Bi", "Se", "Se", "Se", "Bi", "Bi", "Se", "Se", "Se", "Bi", "Bi", "Se", "Se", "Se", "Bi", "Bi", "Se", "Se", "Se", "Bi", "Bi", "Se", "Se", "Se", "Bi", "Bi", "Se", "Se", "Se", "Bi", "Bi", "Se", "Se", "Se", "Bi", "Bi", "Se", "Se", "Se", "Bi", "Bi", "Se", "Se", "Se", "Mo", "Mo", "Mo", "Mo", "Mo", "Mo", "Mo", "Si", "Si", "Si", "Si", "Si", "Si", "Si", "Si", "Si", "Si", "Si", "Si", "Si", "Si", "Mo", "Mo", "Mo", "Mo", "Mo", "Mo", "Mo", "Si", "Si", "Si", "Si", "Si", "Si", "Si", "Si", "Si", "Si", "Si", "Si", "Si", "Si", "Mo", "Mo", "Mo", "Mo", "Mo", "Mo", "Mo", "Si", "Si", "Si", "Si", "Si", "Si", "Si", "Si", "Si", "Si", "Si", "Si", "Si", "Si", "Mo", "Mo", "Mo", "Mo", "Mo", "Mo", "Mo", "Si", "Si", "Si", "Si", "Si", "Si", "Si", "Si", "Si", "Si", "Si", "Si", "Si", "Si", "Mo", "Mo", "Mo", "Mo", "Mo", "Mo", "Mo", "Si", "Si", "Si", "Si", "Si", "Si", "Si", "Si", "Si", "Si", "Si", "Si", "Si", "Si"], "positions_A": [[6.208, 3.573, 23.938], [8.313, 4.75, 20.108], [6.113, 5.927, 22.009], [6.203, 3.588, 18.71], [8.256, 4.848, 25.514], [4.119, 7.126, 23.991], [6.408, 8.282, 19.974], [4.317, 9.396, 21.905], [4.585, 6.897, 18.324], [6.072, 8.339, 25.541], [2.134, 10.715, 24.011], [3.994, 11.741, 19.963], [2.105, 13.221, 22.01], [1.966, 10.258, 18.356], [4.21, 12.018, 25.533], [10.337, 3.592, 23.983], [12.275, 4.756, 20.172], [10.278, 6.248, 22.036], [9.895, 3.291, 18.301], [12.439, 4.71, 25.597], [8.243, 7.205, 24.024], [10.421, 8.442, 20.162], [8.303, 9.737, 21.911], [8.702, 7.262, 18.335], [10.274, 8.333, 25.593], [6.202, 10.718, 23.908], [8.214, 12.103, 20.006], [6.008, 13.002, 21.923], [6.212, 10.721, 18.426], [8.324, 11.79, 25.542], [14.423, 3.512, 24.029], [16.521, 4.802, 20.121], [14.227, 5.75, 22.05], [14.167, 3.881, 18.366], [16.462, 4.703, 25.52], [12.396, 7.142, 24.062], [14.518, 8.198, 20.172], [12.672, 9.427, 22.035], [12.403, 7.119, 18.702], [14.485, 8.397, 25.584], [10.355, 10.708, 23.99], [12.376, 11.904, 20.11], [10.416, 13.028, 22.006], [10.327, 11.259, 18.322], [12.49, 11.891, 25.513], [-0.0, -0.004, 15.866], [4.413, 1.481, 15.853], [0.931, 4.552, 15.853], [-2.699, 7.65, 15.849], [8.891, 3.064, 15.848], [5.268, 6.175, 15.853], [1.778, 9.248, 15.854], [7.028, 8.153, 15.829], [-0.884, 9.634, 15.892], [1.811, 1.994, 15.853], [-1.688, 5.131, 15.855], [9.77, 0.526, 15.824], [6.212, 3.524, 15.985], [2.602, 6.637, 15.855], [7.888, 5.595, 15.855], [-0.015, 7.203, 15.969], [-3.571, 10.201, 15.837], [-0.82, 2.579, 15.845], [4.375, 8.74, 15.868], [7.077, 1.09, 15.884], [3.604, 4.095, 15.854], [3.982, 9.962, 13.658], [2.212, 0.766, 13.658], [-1.327, 3.832, 13.658], [7.522, 6.897, 13.658], [6.637, 2.299, 13.658], [3.097, 5.364, 13.658], [-0.442, 8.43, 13.658], [4.872, 7.393, 13.684], [-3.092, 8.926, 13.684], [-0.437, 1.263, 13.684], [8.412, 4.328, 13.684], [1.332, 10.459, 13.684], [3.987, 2.795, 13.684], [0.448, 5.861, 13.684], [5.747, 4.868, 13.684], [-2.217, 6.401, 13.684], [6.632, 9.466, 13.684], [9.286, 1.803, 13.684], [2.207, 7.933, 13.684], [4.862, 0.27, 13.684], [1.322, 3.335, 13.684], [1.77, 9.196, 11.445], [0.0, 0.0, 11.445], [8.849, 3.065, 11.445], [5.309, 6.131, 11.445], [4.424, 1.533, 11.445], [0.885, 4.598, 11.445], [-2.655, 7.663, 11.445], [2.66, 6.627, 11.437], [7.084, 8.16, 11.437], [9.739, 0.496, 11.437], [6.199, 3.562, 11.437], [-0.88, 9.692, 11.437], [1.775, 2.029, 11.437], [-1.765, 5.094, 11.437], [3.534, 4.102, 11.437], [7.959, 5.634, 11.437], [4.419, 8.7, 11.437], [7.074, 1.036, 11.437], [-0.005, 7.167, 11.437], [-3.545, 10.232, 11.437], [-0.89, 2.569, 11.437], [-0.442, 8.43, 9.235], [3.982, 9.962, 9.235], [6.637, 2.299, 9.235], [3.097, 5.364, 9.235], [2.212, 0.766, 9.235], [-1.327, 3.832, 9.235], [7.522, 6.897, 9.235], [0.448, 5.861, 9.194], [4.872, 7.393, 9.194], [1.332, 10.459, 9.194], [3.987, 2.795, 9.194], [-3.092, 8.926, 9.194], [-0.437, 1.263, 9.194], [8.412, 4.328, 9.194], [1.322, 3.335, 9.194], [5.747, 4.868, 9.194], [2.207, 7.933, 9.194], [4.862, 0.27, 9.194], [-2.217, 6.401, 9.194], [6.632, 9.466, 9.194], [9.286, 1.803, 9.194], [-2.655, 7.663, 7.084], [1.77, 9.196, 7.084], [4.424, 1.533, 7.084], [0.885, 4.598, 7.084], [0.0, 0.0, 7.084], [8.849, 3.065, 7.084], [5.309, 6.131, 7.084], [-1.765, 5.094, 7.0], [2.66, 6.627, 7.0], [-0.88, 9.692, 7.0], [1.775, 2.029, 7.0], [7.084, 8.16, 7.0], [9.739, 0.496, 7.0], [6.199, 3.562, 7.0], [-0.89, 2.569, 7.0], [3.534, 4.102, 7.0], [-0.005, 7.167, 7.0], [-3.545, 10.232, 7.0], [7.959, 5.634, 7.0], [4.419, 8.7, 7.0], [7.074, 1.036, 7.0]]}, "structure_after_dft": {"cell_A": [[12.388, 0.0, 0.0], [-6.194, 10.729, 0.0], [0.0, 0.0, 32.597]], "symbols": ["Bi", "Bi", "Se", "Se", "Se", "Bi", "Bi", "Se", "Se", "Se", "Bi", "Bi", "Se", "Se", "Se", "Bi", "Bi", "Se", "Se", "Se", "Bi", "Bi", "Se", "Se", "Se", "Bi", "Bi", "Se", "Se", "Se", "Bi", "Bi", "Se", "Se", "Se", "Bi", "Bi", "Se", "Se", "Se", "Bi", "Bi", "Se", "Se", "Se", "Mo", "Mo", "Mo", "Mo", "Mo", "Mo", "Mo", "Si", "Si", "Si", "Si", "Si", "Si", "Si", "Si", "Si", "Si", "Si", "Si", "Si", "Si", "Mo", "Mo", "Mo", "Mo", "Mo", "Mo", "Mo", "Si", "Si", "Si", "Si", "Si", "Si", "Si", "Si", "Si", "Si", "Si", "Si", "Si", "Si", "Mo", "Mo", "Mo", "Mo", "Mo", "Mo", "Mo", "Si", "Si", "Si", "Si", "Si", "Si", "Si", "Si", "Si", "Si", "Si", "Si", "Si", "Si", "Mo", "Mo", "Mo", "Mo", "Mo", "Mo", "Mo", "Si", "Si", "Si", "Si", "Si", "Si", "Si", "Si", "Si", "Si", "Si", "Si", "Si", "Si", "Mo", "Mo", "Mo", "Mo", "Mo", "Mo", "Mo", "Si", "Si", "Si", "Si", "Si", "Si", "Si", "Si", "Si", "Si", "Si", "Si", "Si", "Si"], "positions_A": [[6.204, 3.574, 23.945], [8.293, 4.768, 20.125], [6.132, 5.95, 22.025], [6.197, 3.581, 18.665], [8.236, 4.846, 25.506], [4.113, 7.121, 23.972], [6.404, 8.301, 20.008], [4.288, 9.364, 21.907], [4.551, 6.93, 18.376], [6.099, 8.339, 25.518], [2.116, 10.722, 23.983], [3.951, 11.735, 19.977], [2.093, 13.199, 22.002], [1.893, 10.32, 18.401], [4.202, 11.995, 25.5], [10.322, 3.611, 23.963], [12.21, 4.723, 20.119], [10.278, 6.21, 21.998], [9.941, 3.317, 18.339], [12.417, 4.741, 25.55], [8.247, 7.196, 23.986], [10.408, 8.499, 20.052], [8.346, 9.72, 21.938], [8.634, 7.224, 18.336], [10.296, 8.339, 25.552], [6.207, 10.717, 23.924], [8.163, 12.117, 20.022], [5.994, 13.035, 21.947], [6.178, 10.734, 18.474], [8.303, 11.811, 25.507], [14.426, 3.518, 23.994], [16.509, 4.776, 20.14], [14.27, 5.782, 22.017], [14.209, 3.882, 18.389], [16.461, 4.684, 25.506], [12.394, 7.147, 24.013], [14.55, 8.165, 20.126], [12.613, 9.458, 22.012], [12.401, 7.1, 18.655], [14.468, 8.389, 25.546], [10.37, 10.698, 23.961], [12.361, 11.871, 20.117], [10.372, 13.063, 22.014], [10.277, 11.259, 18.354], [12.505, 11.903, 25.502], [-0.008, -0.006, 15.859], [4.4, 1.469, 15.848], [0.937, 4.544, 15.859], [-2.714, 7.644, 15.846], [8.907, 3.074, 15.854], [5.259, 6.188, 15.858], [1.782, 9.272, 15.854], [7.019, 8.152, 15.842], [-0.902, 9.627, 15.894], [1.8, 1.978, 15.862], [-1.671, 5.132, 15.863], [9.772, 0.509, 15.838], [6.218, 3.48, 16.054], [2.597, 6.629, 15.866], [7.855, 5.591, 15.86], [-0.028, 7.244, 16.031], [-3.573, 10.208, 15.852], [-0.831, 2.596, 15.857], [4.366, 8.742, 15.875], [7.091, 1.105, 15.893], [3.611, 4.099, 15.852], [3.982, 9.962, 13.662], [2.212, 0.766, 13.662], [-1.327, 3.832, 13.662], [7.522, 6.897, 13.662], [6.637, 2.299, 13.662], [3.097, 5.364, 13.662], [-0.442, 8.43, 13.662], [4.872, 7.393, 13.698], [-3.092, 8.926, 13.698], [-0.437, 1.263, 13.698], [8.412, 4.328, 13.698], [1.332, 10.459, 13.698], [3.987, 2.795, 13.698], [0.448, 5.861, 13.698], [5.747, 4.868, 13.698], [-2.217, 6.401, 13.698], [6.632, 9.466, 13.698], [9.286, 1.803, 13.698], [2.207, 7.933, 13.698], [4.862, 0.27, 13.698], [1.322, 3.335, 13.698], [1.77, 9.196, 11.447], [0.0, 0.0, 11.447], [8.849, 3.065, 11.447], [5.309, 6.131, 11.447], [4.424, 1.533, 11.447], [0.885, 4.598, 11.447], [-2.655, 7.663, 11.447], [2.66, 6.627, 11.448], [7.084, 8.16, 11.448], [9.739, 0.496, 11.448], [6.199, 3.562, 11.448], [-0.88, 9.692, 11.448], [1.775, 2.029, 11.448], [-1.765, 5.094, 11.448], [3.534, 4.102, 11.448], [7.959, 5.634, 11.448], [4.419, 8.7, 11.448], [7.074, 1.036, 11.448], [-0.005, 7.167, 11.448], [-3.545, 10.232, 11.448], [-0.89, 2.569, 11.448], [-0.442, 8.43, 9.228], [3.982, 9.962, 9.228], [6.637, 2.299, 9.228], [3.097, 5.364, 9.228], [2.212, 0.766, 9.228], [-1.327, 3.832, 9.228], [7.522, 6.897, 9.228], [0.448, 5.861, 9.198], [4.872, 7.393, 9.198], [1.332, 10.459, 9.198], [3.987, 2.795, 9.198], [-3.092, 8.926, 9.198], [-0.437, 1.263, 9.198], [8.412, 4.328, 9.198], [1.322, 3.335, 9.198], [5.747, 4.868, 9.198], [2.207, 7.933, 9.198], [4.862, 0.27, 9.198], [-2.217, 6.401, 9.198], [6.632, 9.466, 9.198], [9.286, 1.803, 9.198], [-2.655, 7.663, 7.087], [1.77, 9.196, 7.087], [4.424, 1.533, 7.087], [0.885, 4.598, 7.087], [0.0, 0.0, 7.087], [8.849, 3.065, 7.087], [5.309, 6.131, 7.087], [-1.765, 5.094, 7.004], [2.66, 6.627, 7.004], [-0.88, 9.692, 7.004], [1.775, 2.029, 7.004], [7.084, 8.16, 7.004], [9.739, 0.496, 7.004], [6.199, 3.562, 7.004], [-0.89, 2.569, 7.004], [3.534, 4.102, 7.004], [-0.005, 7.167, 7.004], [-3.545, 10.232, 7.004], [7.959, 5.634, 7.004], [4.419, 8.7, 7.004], [7.074, 1.036, 7.004]]}}], "notes_on_the_results": {"notes": ["in the slab's own method the sheet's conduction edge lies at −0.37 eV from the Fermi level, so with 0.1 eV of smearing electrons enter that band and hold the Fermi level there; the electron barrier uses HSE06's edge with its spin–orbit shift, which lies at −0.51 eV from that one", "a negative electron barrier means that there is none, and its size is overstated, by up to 0.51 eV, since in the slab's own method, which has no spin–orbit coupling, that band begins to fill so much later", "a bond in the sheet has changed by over 10%, so the barriers only say where the free sheet's edges would lie"]}, "run_times": ["starting structure from the learned potential PET-MAD, 2 runs (129 to 150 atoms): 98 to 132 s each on 16 vCPUs (AMD EPYC).", "r²SCAN+rVV10 relaxation in our DFT code, 2 runs (129 to 150 atoms): 332 to 757 s each on 60 vCPUs (AMD EPYC).", "r²SCAN+rVV10 single point in our DFT code, 2 runs (129 to 150 atoms): 255 to 265 s each on 60 vCPUs (AMD EPYC).", "r²SCAN+rVV10 single points on the whole and its two parts in our DFT code, 2 runs (129 to 150 atoms): 201 to 394 s each on 60 vCPUs (AMD EPYC).", "HSE06 run on the free sheet of Bi₂Se₃ for its spin–orbit shifts, without the coupling, started from r²SCAN, in our DFT code (5 atoms): 58 s on 16 vCPUs (Intel Xeon).", "HSE06 run on the free sheet of Bi₂Se₃ for its spin–orbit shifts, with the coupling, started from r²SCAN, in our DFT code (5 atoms): 725 s on 16 vCPUs (Intel Xeon)."]}